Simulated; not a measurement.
{"series": "A metal's adatom takes a ligand from the terrace and desorbs (the metal and its face: Pt on Pt(111); the element that it takes: Br; its other ligands, which are O atoms: 0; the atoms of that element on the cell's terrace: 1)", "what_changes": "the atoms of that element that it already has", "about": "These values are gathered from the members' own records, and the series may have further members that aren't given here. A pair of members is compared in the methods that have both. The methods disagree on it if two put it in opposite orders, each by more than any stated margin, and it's otherwise too close to tell if one is within that margin. Signs are counted likewise. A percentage is null where the mean size is within the margin. Agreement between methods doesn't show that they're right.", "quantities": [{"quantity": "the barrier to the ligand's uptake, from the lowest earlier minimum, in eV", "methods_and_checks": ["Plane-wave PAW DFT on slabs in the DFT code, with no zero-point terms. A learned potential proposed the structures, r²SCAN+rVV10 converged them, and any other method is a single point on those. This sort of step hasn't been checked against measurements. In a related check of 14 measured bonds of H, O, Cl and I atoms to metals, r²SCAN+rVV10 overbound by a mean 12% (28% in the four with a halogen), where RPBE erred by 5%. RPBE has no dispersion term, so can put a state that dispersion binds, as it does a large adsorbed molecule, far too high. The methods' agreement is therefore also counted without it. Each member's path starts from just one arrangement. So a difference of several tenths of an eV, or as much as a barrier itself, may only reflect the side from which the ligand comes, or a missed path."], "members": [{"member": "0", "note": "Its own record lists a doubt. The barrier's saddle is that of the approach across the terrace, with the new bond's atoms still 3.9 Å apart.", "r²SCAN+rVV10": 0.29, "rev-vdW-DF2": 0.2, "RPBE": 0.07}, {"member": "1", "note": "Its own record lists a doubt. The barrier counts from before a move of 2.1 Å to the path's start, whose own saddle wasn't located. ", "r²SCAN+rVV10": 0.23, "rev-vdW-DF2": 0.14, "RPBE": 0.12}], "agreement": {"margin": 0.03, "all methods but RPBE": {"on_each_member's_sign": {"agree": 2, "disagree": 0}, "on_each_pair's_order": {"agree": 1, "disagree": 0}}, "all methods": {"on_each_member's_sign": {"agree": 2, "disagree": 0}, "on_each_pair's_order": {"agree": 0, "disagree": 1}}, "rev-vdW-DF2 against r²SCAN+rVV10": {"on_each_member's_sign": {"agree": 2, "disagree": 0}, "on_each_pair's_order": {"agree": 1, "disagree": 0}, "mean_difference": -0.09, "mean_absolute_difference_as_percent_of_the_mean_size": 34.6, "mean_absolute_difference_in_changes_between_members_as_percent_of_their_mean_size": 0.0}, "RPBE against r²SCAN+rVV10": {"on_each_member's_sign": {"agree": 2, "disagree": 0}, "on_each_pair's_order": {"agree": 0, "disagree": 1}, "mean_difference": -0.165, "mean_absolute_difference_as_percent_of_the_mean_size": 63.5, "mean_absolute_difference_in_changes_between_members_as_percent_of_their_mean_size": 183.3}}}, {"quantity": "the reaction energy of the ligand's uptake, to the lowest adsorbed product found, in eV", "methods_and_checks": ["Plane-wave PAW DFT on slabs in the DFT code, with no zero-point terms. A learned potential proposed the structures, r²SCAN+rVV10 converged them, and any other method is a single point on those. This sort of step hasn't been checked against measurements. In a related check of 14 measured bonds of H, O, Cl and I atoms to metals, r²SCAN+rVV10 overbound by a mean 12% (28% in the four with a halogen), where RPBE erred by 5%. RPBE has no dispersion term, so can put a state that dispersion binds, as it does a large adsorbed molecule, far too high. The methods' agreement is therefore also counted without it."], "members": [{"member": "0", "note": "Its own record lists a doubt.", "r²SCAN+rVV10": -0.32, "rev-vdW-DF2": -0.4, "RPBE": -0.53}, {"member": "1", "note": "Its own record lists a doubt.", "r²SCAN+rVV10": -0.1, "rev-vdW-DF2": -0.2, "RPBE": -0.29}], "agreement": {"margin": 0.03, "all methods but RPBE": {"on_each_member's_sign": {"agree": 2, "disagree": 0}, "on_each_pair's_order": {"agree": 1, "disagree": 0}}, "all methods": {"on_each_member's_sign": {"agree": 2, "disagree": 0}, "on_each_pair's_order": {"agree": 1, "disagree": 0}}, "rev-vdW-DF2 against r²SCAN+rVV10": {"on_each_member's_sign": {"agree": 2, "disagree": 0}, "on_each_pair's_order": {"agree": 1, "disagree": 0}, "mean_difference": -0.09, "mean_absolute_difference_as_percent_of_the_mean_size": 42.9, "mean_absolute_difference_in_changes_between_members_as_percent_of_their_mean_size": 9.1}, "RPBE against r²SCAN+rVV10": {"on_each_member's_sign": {"agree": 2, "disagree": 0}, "on_each_pair's_order": {"agree": 1, "disagree": 0}, "mean_difference": -0.2, "mean_absolute_difference_as_percent_of_the_mean_size": 95.2, "mean_absolute_difference_in_changes_between_members_as_percent_of_their_mean_size": 9.1}}}, {"quantity": "the desorption energy of the lowest adsorbed product found, in eV", "methods_and_checks": ["Plane-wave PAW DFT on slabs in the DFT code, with no zero-point terms. A learned potential proposed the structures, r²SCAN+rVV10 converged them, and any other method is a single point on those. This sort of step hasn't been checked against measurements. In a related check of 14 measured bonds of H, O, Cl and I atoms to metals, r²SCAN+rVV10 overbound by a mean 12% (28% in the four with a halogen), where RPBE erred by 5%. RPBE has no dispersion term, so can put a state that dispersion binds, as it does a large adsorbed molecule, far too high. The methods' agreement is therefore also counted without it."], "members": [{"member": "0", "note": "Its own record lists a doubt.", "r²SCAN+rVV10": 4.69, "rev-vdW-DF2": 4.27, "RPBE": 3.04}, {"member": "1", "note": "Its own record lists a doubt.", "r²SCAN+rVV10": 3.99, "rev-vdW-DF2": 3.55, "RPBE": 1.97}], "agreement": {"margin": 0.03, "all methods but RPBE": {"on_each_member's_sign": {"agree": 2, "disagree": 0}, "on_each_pair's_order": {"agree": 1, "disagree": 0}}, "all methods": {"on_each_member's_sign": {"agree": 2, "disagree": 0}, "on_each_pair's_order": {"agree": 1, "disagree": 0}}, "rev-vdW-DF2 against r²SCAN+rVV10": {"on_each_member's_sign": {"agree": 2, "disagree": 0}, "on_each_pair's_order": {"agree": 1, "disagree": 0}, "mean_difference": -0.43, "mean_absolute_difference_as_percent_of_the_mean_size": 9.9, "mean_absolute_difference_in_changes_between_members_as_percent_of_their_mean_size": 2.9}, "RPBE against r²SCAN+rVV10": {"on_each_member's_sign": {"agree": 2, "disagree": 0}, "on_each_pair's_order": {"agree": 1, "disagree": 0}, "mean_difference": -1.84, "mean_absolute_difference_as_percent_of_the_mean_size": 42.3, "mean_absolute_difference_in_changes_between_members_as_percent_of_their_mean_size": 52.9}}}, {"quantity": "the reaction energy, to the product in the gas, in eV", "methods_and_checks": ["Plane-wave PAW DFT on slabs in the DFT code, with no zero-point terms. A learned potential proposed the structures, r²SCAN+rVV10 converged them, and any other method is a single point on those. This sort of step hasn't been checked against measurements. In a related check of 14 measured bonds of H, O, Cl and I atoms to metals, r²SCAN+rVV10 overbound by a mean 12% (28% in the four with a halogen), where RPBE erred by 5%. RPBE has no dispersion term, so can put a state that dispersion binds, as it does a large adsorbed molecule, far too high. The methods' agreement is therefore also counted without it."], "members": [{"member": "0", "note": "Its own record lists a doubt.", "r²SCAN+rVV10": 4.37, "rev-vdW-DF2": 3.87, "RPBE": 2.52}, {"member": "1", "note": "Its own record lists a doubt.", "r²SCAN+rVV10": 3.89, "rev-vdW-DF2": 3.34, "RPBE": 1.68}], "agreement": {"margin": 0.03, "all methods but RPBE": {"on_each_member's_sign": {"agree": 2, "disagree": 0}, "on_each_pair's_order": {"agree": 1, "disagree": 0}}, "all methods": {"on_each_member's_sign": {"agree": 2, "disagree": 0}, "on_each_pair's_order": {"agree": 1, "disagree": 0}}, "rev-vdW-DF2 against r²SCAN+rVV10": {"on_each_member's_sign": {"agree": 2, "disagree": 0}, "on_each_pair's_order": {"agree": 1, "disagree": 0}, "mean_difference": -0.525, "mean_absolute_difference_as_percent_of_the_mean_size": 12.7, "mean_absolute_difference_in_changes_between_members_as_percent_of_their_mean_size": 10.4}, "RPBE against r²SCAN+rVV10": {"on_each_member's_sign": {"agree": 2, "disagree": 0}, "on_each_pair's_order": {"agree": 1, "disagree": 0}, "mean_difference": -2.03, "mean_absolute_difference_as_percent_of_the_mean_size": 49.2, "mean_absolute_difference_in_changes_between_members_as_percent_of_their_mean_size": 75.0}}}]}